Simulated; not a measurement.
{"formula": "La3Ni3Si7", "space_group": "Amm2", "property": "surface energy and work function", "of": {"face": "(0 1 1)", "terminations": ["Si, with Ni at 0.17 Å, Si at 0.54 Å, La at 0.91 Å, Si at 1.29 Å and Si at 1.51 Å beneath it as cut", "La, with Si at 0.38 Å, Ni at 0.54 Å, Si at 0.91 Å, La at 1.30 Å, Si at 1.66 Å and Ni at 1.84 Å beneath it as cut"]}, "method": {"name": "r²SCAN on a slab", "program": "dft", "known_error": "In our r²SCAN tests, work functions were 0.2 eV too low on average and up to 0.7 (37 faces of 16 crystals), and five elements' mean surface energies within 21% of measurement; compounds' are untested."}, "notes": ["The slab has no spin, so any moment that Ni would take up at the face is left out.", "The surface stress is rough: in our test on one face of a metal, it went from 0.8 to 1.9 N/m with the mesh and the thickness.", "The cut breaks 21.5 La–Si (3.11 to 3.20 Å), 10.7 La–Ni (3.21 to 3.27 Å), 5.4 Ni–Si (2.30 to 2.34 Å) and 3.6 Si–Si (2.48 to 2.53 Å) bonds per nm², for the two new faces together.", "The slab's two sides differ, so its energy and stress are their means, and any pair of numbers is in the order of the terminations.", "The slab is bare and stoichiometric. A learned potential (PET-OMat) chose its cut and starting positions, from which r²SCAN relaxed it, with its middle held. A reconstruction may have been missed, and no other thickness was tried."], "structure": {"cell": {"a": 4.221, "b": 4.129, "c": 26.175}, "sites": [["La", "2a", 0, 0, 0], ["La", "2a", 0, 0, 0.3672], ["La", "2b", 0.5, 0, 0.682], ["Ni", "2a", 0, 0, 0.1321], ["Ni", "2b", 0.5, 0, 0.548], ["Ni", "2b", 0.5, 0, 0.8135], ["Si", "2a", 0, 0, 0.2192], ["Si", "2a", 0, 0, 0.5899], ["Si", "2a", 0, 0, 0.7753], ["Si", "2b", 0.5, 0, 0.0902], ["Si", "2b", 0.5, 0, 0.2748], ["Si", "2b", 0.5, 0, 0.4581], ["Si", "2b", 0.5, 0, 0.9059]], "relaxed_in": "r²SCAN", "starting_structure": "a calculated one from the Materials Project", "slab": {"atoms": 39, "thickness_A": 12.2, "surface_cell": {"a": 4.22, "b": 13.25, "gamma": 90.0}}}, "values": {"mean_surface_energy_J_per_m2": 1.4, "work_function_eV": [4.14, 2.88], "mean_tensile_surface_stress_averaged_over_directions_N_per_m": 1.7, "outer_atoms_move_out_from_slab_middle_A": [{"Si": -0.22}, {"La": -0.17}]}, "ground_state": {"method": "r²SCAN", "program": "dft", "energy_above_hull_meV_per_atom": 0, "magnetic_order": "none"}, "notes_on_the_results": {"notes": ["Another cut of this face gives 1.37 J/m², as the mean of its two sides."]}, "run_times": {"this_property": ["The learned potential PET-OMat, first guess at the structure, which DFT may not use (13 atoms): 8 s on 4 vCPUs (AMD EPYC).", "The learned potential PET-OMat, screening and relaxations of candidate slabs, 4 runs (at most 112 atoms): from 26 s (1 face) to 3.5 min (16 faces) on 16 vCPUs, summing to 5.7 min.", "r²SCAN relaxation in a fixed cell, 5 runs (cell with vacuum): from 19 s (13 atoms, 81 k-points, 4 steps) to 2.6 min (78 atoms, 15 k-points, 6 steps) on 16 vCPUs (Intel Xeon), summing to 5.7 min.", "r²SCAN single point, 8 runs: from 20 s (13 atoms, 910 k-points) to 3.2 min (78 atoms, 35 k-points, cell with vacuum) on 16 vCPUs, summing to 11 min.", "r²SCAN single point, 2 runs: 4.2 min (13 atoms, 1,120 k-points) and 5.2 min (26 atoms, 560 k-points) on 4 vCPUs (Intel Xeon).", "Together these used 6.6 vCPU-hours.", "These runs were for 5 cuts of its faces together."]}}